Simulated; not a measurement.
{"formula": "LaNbPt2Sn2", "space_group": "Pmn2_1", "property": "Mössbauer parameters", "of": {"nucleus": "119Sn"}, "method": {"name": "r²SCAN", "program": "dft", "known_error": "In our tests its isomer shifts missed 27 measured ones by 0.12 mm/s on average, and its splittings were typically a quarter off, and too large for tin(II)."}, "notes": ["The parameters are for atoms at rest. Velocities are for the γ ray of 23.87 keV. The splitting has the sign of eQVzz, for the excited level's tabulated quadrupole moment Q of −132 mb (Stone, IAEA, INDC(NDS)-0833, 2021). A site's number counts its element's sites in the structure's order.", "The isomer shift is against CaSnO₃ or SnO₂, from the density at the nucleus by a straight line that is fitted to the measured shifts of 27 sites. How well it ranks similar crystals hasn't been tested.", "Spin–orbit coupling is left out, which can move the gradients at and beside Pt and Sn. In our tests it moved some heavy elements' by next to nothing, and Bi's in Bi₂Se₃ by over half.", "Where the asymmetry is near 1, the signs and Vzz's axis say little.", "The remaining notes are on the crystal's structure and ground state.", "In an intermetallic compound, boride, carbide or silicide of a transition metal, the gap in r²SCAN can be too wide as well as too narrow."], "structure": {"cell": {"a": 4.552, "b": 9.373, "c": 6.598}, "sites": [["La", "2a", 0, 0.1182, 0], ["Nb", "2a", 0, 0.6165, 0.001], ["Pt", "2a", 0, 0.3953, 0.7376], ["Pt", "2a", 0, 0.8356, 0.7768], ["Sn", "2a", 0, 0.1477, 0.5075], ["Sn", "2a", 0, 0.6182, 0.4841]], "relaxed_in": "r²SCAN", "starting_structure": "a calculated one from the Open Quantum Materials Database"}, "values": {"sites": {"Sn1": {"isomer_shift_mm_per_s": 1.78, "quadrupole_splitting_mm_per_s": -0.43, "Vzz_1e21_V_per_m2": 4.97, "asymmetry": 0.48, "Vzz_axis": "at 74° to its shortest bond (to Pt)"}, "Sn2": {"isomer_shift_mm_per_s": 1.58, "quadrupole_splitting_mm_per_s": -0.36, "Vzz_1e21_V_per_m2": 3.86, "asymmetry": 0.93, "Vzz_axis": "at 57° to its shortest bond (to Pt)"}}, "mean_isomer_shift_mm_per_s": 1.68}, "ground_state": {"method": "r²SCAN", "program": "dft", "energy_above_hull_meV_per_atom": 19, "magnetic_order": "none"}, "notes_on_the_results": {"notes": ["By Löwdin's projections, Sn1's valence shell holds 1.40 s and 2.98 p electrons, of which the p orbital along the axis of Vzz holds 0.99 electrons, and the two across it 1.00 each on average; Sn2's valence shell holds 1.39 s and 2.97 p electrons, of which the p orbital along the axis of Vzz holds 0.98 electrons, and the two across it 0.99 each on average. These counts move charge from anions to cations, so they compare only between sites with like neighbours, and to about 0.03 electron. In our tests an imbalance of under 0.2 electron followed the gradient poorly. In a few test crystals an s electron was worth about +3.6 mm/s of shift, and a p electron −0.4."]}, "run_times": {"this_property": ["r²SCAN single point with electric field gradients (12 atoms, 140 k-points): 41 s on 4 vCPUs (AMD EPYC).", "r²SCAN single point (12 atoms, 140 k-points): 54 s on 4 vCPUs (AMD EPYC).", "Together these used 6.3 vCPU-minutes."]}}